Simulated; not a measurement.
{"formula": "Ba2Pt12Ga7", "space_group": "P-6", "property": "plasma frequency and Fermi velocity", "method": {"name": "r²SCAN", "program": "The DFT code and BoltzTraP2 26.3.1", "known_error": "In our tests on 28 metals, its plasma frequencies missed the measured ones by 13% in the median and were mostly too high, most of all in the magnets Fe and FeSn, at 1.7 and 2.6 times the measured."}, "notes": ["BoltzTraP2 interpolated the bands from 1288 irreducible k-points. The sums over the Fermi surface are at 300 K, without spin–orbit coupling. The plasma frequency is Drude's, unscreened. All electrons are taken to have one mean free path λ, which isn't calculated. Correlations that make electrons heavier are left out."], "structure": {"cell": {"a": 10.115, "c": 4.152}, "sites": [["Ba", "1a", 0, 0, 0], ["Ba", "1d", "1/3", "2/3", 0.5], ["Pt", "3j", 0.138, 0.3863, 0], ["Pt", "3j", 0.3871, 0.1935, 0], ["Pt", "3k", 0.0276, 0.7526, 0.5], ["Pt", "3k", 0.5605, 0.1363, 0.5], ["Ga", "1e", "2/3", "1/3", 0], ["Ga", "3j", 0.038, 0.5791, 0], ["Ga", "3k", 0.2739, 0.0189, 0.5]], "relaxed_in": "r²SCAN", "starting_structure": "a calculated one from the Alexandria database"}, "values": {"plasma_frequency_eV": 2.55, "rms_fermi_velocity_1e5_m_per_s": 3.32, "resistivity_times_mean_free_path_1e-16_ohm_m2": 26.9, "lowest_plasma_frequency_eV": 2.4, "highest_plasma_frequency_eV": 2.82, "resistivity_times_mean_free_path_along_best_axis_1e-16_ohm_m2": 22.9, "resistivity_times_mean_free_path_along_worst_axis_1e-16_ohm_m2": 29.5}, "ground_state": {"method": "r²SCAN", "program": "dft", "energy_above_hull_meV_per_atom": 64, "magnetic_order": "none"}, "notes_on_the_results": {"notes": ["The plasma frequency is 2.40 eV in the ab plane and 2.82 along c, with a root mean square of 2.55. On their own k-mesh, these sums have 0.40 states per eV and atom at the Fermi level.", "The resistivity times λ is 29.5 × 10⁻¹⁶ Ω m² in the ab plane and 22.9 along c, with a harmonic mean of 26.9."]}, "run_times": {"this_property": ["r²SCAN single point with band energies, 10 runs (21 atoms, 160 k-points): from 23 s (bands at 30 k-points) to 4.8 min (bands at 644 k-points) on 16 vCPUs, summing to 28 min.", "BoltzTraP2, band interpolation and Boltzmann transport, 5 runs (21 atoms): from 2 s (8 bands, 30 irreducible k-points) to 11 s (9 bands, 1,288 irreducible k-points) on 4 vCPUs (Intel Xeon), summing to 24 s.", "Together these used 7.4 vCPU-hours."]}}